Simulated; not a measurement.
{"material": "amorphous Si₄O₅N₂", "defect": "Co in place of Si", "method": "These results are calculated by density functional theory, in the hybrid HSE06 unless a key names another functional. The film is modelled by 6 periodic cells, with no surface, which were chosen from 32 for a low energy, a wide gap and few dangling bonds. First learned NEP potentials quenched them from the melt at about 4 K/ps and a chosen density, with springs against gas molecules, and the learned PET-MAD-S 1.6 annealed those. r²SCAN then aged each by keeping whichever of over 100 local disturbances lowered it, and r²SCAN+rVV10 relaxed it to zero stress. Plain r²SCAN then relaxed its atoms once more. Each site is a random Si atom of a cell. The film only relaxes about the defect, and isn't melted or annealed with it, so an impurity that was there during growth may be bonded otherwise. Our plane-wave PAW DFT code relaxed each charge at fixed volume and spin, first in r²SCAN (500 eV) from distorted starts and from the neighbouring charges' structures, and then in HSE06 (450 eV) from the best of those, at the k-point (¼, ¼, ¼), with Γ too for the band edges. Spin–orbit coupling and zero-point motion are left out. Charged cells have Kumagai and Oba's correction, and vertical levels that of Gake et al., both in our own code, with the film's dielectric constants from perturbation theory in r²SCAN, at Γ in one to three of its cells.", "known_error": "In our tests, mostly on vacancies, H and main-group guests in oxides and nitrides, a site's thermodynamic level in HSE06 moved by 0.05 eV in VASP at the same structures (root mean square), by 0.2 in a cell four times as large, and by 0.2 with 60% more starts, which moved a mean of six sites by 0.1. Most hardly moved, and a few by 1 eV or more. Those starts moved HSE06's vertical levels by 0.4 eV, and formation energies in both HSE06 and r²SCAN by 0.2, apart from two sites in Si₃N₄. Where we compared them, HSE06's gaps of such cells lay from about 1.5 eV under measured ones (SiO₂ and AlN) to about 1 over (Nb₂O₅), so whether a level near an edge is in a real film's gap isn't settled.", "check_against_measurements": "We found no measured level of an identified defect in an amorphous nitride. In HSE06, eleven vertical levels in amorphous oxides were 0.9 eV from measured absorption, photoemission and detrapping energies (root mean square), which misses our bar of 0.6, though an absorption also has the attraction that these leave out. The error in a change was 1.2 eV, against 2.1 for predicting none. HSE06's thermodynamic levels in two silicate glasses failed against redox potentials in melts: under 80% of pairs were in order, and changes were worse than predicting none. A melt compensates each charge and these cells don't, and the errors follow the defect's charge, by about 1 eV for each unit.", "warnings": ["Some of these results are doubtful; see the notes after them."], "definitions": "A level is the Fermi level at which two relaxed charges are equal in energy, whatever barrier lies between them. A vertical level keeps the atoms of its first charge, and has no attraction between electron and hole. Each method's edges are its own highest filled and lowest empty levels of the same cell with nothing added. They can be tail states, and they and the film's own traps can lie on the miscoordinated atoms that a fast quench leaves. U is the level at which a charge gains an electron less that at which it loses one. It is given only at sites where every carrier is on or beside the defect, and the spin on the Co changes in both steps with no bond between anions made or broken, so its mean needn't be the difference of the mean levels. A carrier counts as spread if under about half of it lies in a sphere of 15 atoms' volume. So small a cell can't hold a shallow, hydrogen-like state. A state with no unpaired electron is spin-restricted. Each method has its own state of each charge, which is the lowest that it found, except that one with a spread carrier has to be 0.7 eV lower to count, and one with a carrier trapped elsewhere 0.5 eV. Charges that weren't tried can be lower, as the film itself can trap further carriers. A bond is any contact within 0.45 Å of the covalent radii's sum that no third atom bridges at over 80°. Formation energies have the Fermi level at the method's own valence edge, and exchange atoms with fcc Co and Si. They leave out what the glass itself gained, where undoing the defect shows a gain. If the Co held all the change, its formal valence would be the charge plus 4. An atom's spin or share is that in its Voronoi cell.", "charges_tried": ["+1", "0", "−1", "−2"], "charges_left_out_as_too_large_for_the_cell": ["−3"], "site": "6 of 6", "place_angstrom": [5.59, 8.34, 9.97], "bonds_of_the_Si_that_was_there_in_r2scan": "O at 1.62, O at 1.64, N at 1.73, N at 1.74 Å", "the_host_cells_atoms_by_number_of_bonds_in_r2scan": {"N": {"2": 1, "3": 19}, "O": {"2": 50}, "Si": {"3": 1, "4": 39}}, "structure_before_relaxing_made_from_the_r2scan_host": {"lattice_angstrom": [[11.639, 0.125, -0.219], [0.125, 11.409, -0.137], [-0.219, -0.137, 11.221]], "positions_angstrom": {"N1": [8.12, 10.41, 4.03], "N2": [9.36, 0.56, 6.52], "N3": [5.11, 6.68, 9.82], "N4": [4.92, 9.62, 1.82], "N5": [10.39, 4.58, 4.05], "N6": [7.69, 3.04, 0.42], "N7": [8.94, 5.2, 1.93], "N8": [-0.1, 7.8, 9.24], "N9": [3.77, 2.01, 8.81], "N10": [6.03, 2.82, 7.15], "N11": [2.62, 10.43, 1.35], "N12": [6.72, 1.04, 2.52], "N13": [0.15, 7.5, 0.45], "N14": [10.82, 1.34, 8.37], "N15": [5.14, 2.8, 1.83], "N16": [5.77, 8.65, 4.25], "N17": [9.09, 8.79, 10.3], "N18": [6.52, 9.17, 8.76], "N19": [7.24, 10.09, 6.27], "N20": [10.32, 3.21, 6.05], "O21": [1.63, 0.79, 9.92], "O22": [9.0, 10.52, 8.47], "O23": [10.14, 2.74, 1.54], "O24": [1.78, 6.83, 2.58], "O25": [3.99, 0.15, 11.02], "O26": [11.39, 1.98, 3.76], "O27": [6.8, 8.66, 0.02], "O28": [10.94, 6.97, 2.81], "O29": [6.47, 1.94, 9.36], "O30": [1.51, 8.33, 7.02], "O31": [6.81, 4.61, 9.1], "O32": [7.72, 3.83, 5.15], "O33": [6.71, 7.11, 2.31], "O34": [9.65, 4.24, 10.77], "O35": [1.25, 3.5, 5.06], "O36": [3.26, 4.7, 9.05], "O37": [4.26, 7.05, 2.67], "O38": [3.21, 3.71, 6.64], "O39": [8.88, 7.87, 1.41], "O40": [0.13, 2.66, 10.81], "O41": [3.54, 6.96, 7.78], "O42": [3.2, 2.75, 0.05], "O43": [8.24, 10.43, 1.23], "O44": [1.72, 5.82, 6.23], "O45": [9.09, 5.71, 6.29], "O46": [4.17, 9.08, 10.32], "O47": [1.31, 2.94, 8.44], "O48": [11.62, 4.85, 1.42], "O49": [5.34, 0.11, 7.84], "O50": [7.44, 6.06, 0.03], "O51": [4.67, 9.39, 6.62], "O52": [8.29, 7.85, 5.11], "O53": [3.16, 5.06, 4.18], "O54": [0.12, 10.09, -0.1], "O55": [5.31, 2.63, 4.48], "O56": [4.01, 0.62, 3.23], "O57": [0.45, 9.22, 2.4], "O58": [0.14, 0.42, 1.9], "O59": [3.25, 4.86, 1.61], "O60": [8.62, 7.87, 7.78], "O61": [3.39, 7.6, 5.29], "O62": [9.38, 0.69, 2.84], "O63": [10.71, 7.83, 6.32], "O64": [7.2, 1.27, 5.3], "O65": [5.22, 4.52, -0.13], "O66": [11.38, 10.12, 7.49], "O67": [0.38, 5.12, 10.25], "O68": [3.37, 9.87, 4.19], "O69": [2.34, 6.84, 10.17], "O70": [8.63, 2.96, 8.0], "Si71": [11.46, 4.39, -0.17], "Si72": [0.51, 1.89, 9.44], "Si73": [4.17, 3.78, 0.84], "Si74": [3.1, 5.95, 2.8], "Si75": [10.68, 1.49, 2.4], "Si76": [2.38, 4.53, 5.5], "Si77": [6.56, 2.73, 5.54], "Si78": [10.83, 8.68, 10.42], "Si79": [4.06, 10.2, 0.36], "Si80": [3.13, 1.33, 10.28], "Si81": [7.97, 6.51, 1.48], "Si82": [9.78, 2.12, 7.2], "Si83": [5.96, 10.03, 7.37], "Si84": [7.32, 9.12, 4.83], "Si85": [7.12, 3.17, 8.47], "Si86": [9.25, 4.4, 5.37], "Si87": [10.52, 5.41, 2.57], "Si88": [3.54, 6.28, 9.24], "Si89": [11.34, 3.29, 4.67], "Si90": [5.46, 8.11, 2.62], "Si91": [0.43, 7.6, 2.13], "Si92": [8.14, 11.36, 5.52], "Si93": [6.05, 5.34, 10.33], "Si94": [9.06, 3.79, 0.85], "Si95": [4.32, 8.9, 5.12], "Si96": [8.29, 9.09, 8.79], "Si97": [2.52, 7.18, 6.57], "Si98": [2.87, 3.36, 8.21], "Si99": [8.32, 9.03, 0.45], "Si100": [0.73, 6.69, 10.3], "Si101": [0.03, 8.41, 7.64], "Si102": [8.13, 11.3, 2.59], "Si103": [9.18, 7.32, 6.36], "Si104": [0.88, 10.41, 1.33], "Si105": [10.26, 11.23, 7.73], "Si106": [6.69, 2.3, 1.39], "Si107": [5.2, 1.7, 3.16], "Si108": [5.31, 1.65, 8.22], "Si109": [3.7, 10.49, 2.74], "Co110": [5.59, 8.34, 9.97]}}, "gap_in_hse06_ev": 5.7, "gap_in_r2scan_ev": 4.69, "levels": [{"charges": "+1/0", "above_valence_edge_in_hse06_ev": 0.36, "below_conduction_edge_in_hse06_ev": 5.34, "above_valence_edge_in_r2scan_ev": -0.33, "notes_on_hse06": ["Here the spin changes on the atoms beside the Co, and hardly on the Co itself."]}, {"charges": "0/−1", "above_valence_edge_in_hse06_ev": 1.12, "below_conduction_edge_in_hse06_ev": 4.58, "above_valence_edge_in_r2scan_ev": 0.99, "notes_on_hse06": ["Here the spin changes on the atoms beside the Co, and hardly on the Co itself."]}, {"charges": "−1/−2", "above_valence_edge_in_hse06_ev": 3.32, "below_conduction_edge_in_hse06_ev": 2.38, "above_valence_edge_in_r2scan_ev": 2.99}], "vertical_levels": [{"from_charge": "+1", "to_charge": "0", "above_valence_edge_in_hse06_ev": 1.56, "below_conduction_edge_in_hse06_ev": 4.14}, {"from_charge": "0", "to_charge": "−1", "above_valence_edge_in_hse06_ev": 2.31, "below_conduction_edge_in_hse06_ev": 3.39}, {"from_charge": "−1", "to_charge": "0", "above_valence_edge_in_hse06_ev": 0.28, "below_conduction_edge_in_hse06_ev": 5.42}, {"from_charge": "−1", "to_charge": "−2", "above_valence_edge_in_hse06_ev": 4.31, "below_conduction_edge_in_hse06_ev": 1.39}, {"from_charge": "−2", "to_charge": "−1", "above_valence_edge_in_hse06_ev": 2.37, "below_conduction_edge_in_hse06_ev": 3.33}], "states_in_hse06": [{"charge": "+1", "unpaired_electrons": 4, "carriers": "on or beside the defect", "lowest_of_the_charges_tried_at_fermi_levels": "below 0.36 eV", "formation_energy_in_r2scan_ev": 6.75, "correction_included_in_hse06_ev": 0.32, "bonds_of_the_added_Co": "O at 1.76, O at 1.82, N at 1.94, N at 1.98 Å", "atoms_with_most_spin": [{"atom": "Co110", "spin": 3.12}, {"atom": "N18", "spin": 0.9, "from_the_added_atom_angstrom": 2.0, "bonds": "Si at 1.78, Si at 1.80, Co at 1.98 Å"}, {"atom": "N3", "spin": -0.73, "from_the_added_atom_angstrom": 1.9, "bonds": "Si at 1.75, Si at 1.92, Co at 1.94 Å"}, {"atom": "O27", "spin": 0.34, "from_the_added_atom_angstrom": 1.8, "bonds": "Si at 1.62, Co at 1.76 Å"}], "other_minima": [{"uncorrected_energy_over_this_in_hse06_ev": 0.05, "unpaired_electrons": 2}, {"uncorrected_energy_over_this_in_hse06_ev": 0.31, "unpaired_electrons": 2}, {"uncorrected_energy_over_this_in_hse06_ev": 1.2, "unpaired_electrons": 0}], "unpaired_electrons_tried_in_either_method": [0, 2, 4], "starts": {"HSE06": 9, "r²SCAN": 21}, "largest_force_ev_per_angstrom": 0.016, "relaxed_positions_of_atoms_that_moved_over_0.15_angstrom": {"N3": [5.13, 6.39, 9.87], "N6": [7.34, 3.62, 0.41], "N11": [2.55, 10.54, 1.47], "N12": [6.81, 1.22, 2.39], "O23": [9.72, 2.66, 1.44], "O26": [11.47, 2.23, 3.48], "O27": [6.91, 9.07, 0.04], "O33": [6.75, 7.28, 2.31], "O36": [3.22, 4.56, 8.95], "O38": [3.2, 3.53, 6.58], "O39": [8.92, 8.02, 1.41], "O41": [3.65, 6.92, 7.88], "O43": [8.55, 10.66, 1.19], "O44": [1.85, 5.76, 6.36], "O46": [3.89, 8.98, 10.43], "O48": [11.49, 4.75, 1.4], "O49": [5.46, 0.06, 7.99], "O50": [7.36, 6.25, 0.04], "O56": [4.16, 0.57, 3.32], "O58": [-0.08, 0.44, 1.81], "O59": [3.05, 4.79, 1.68], "O62": [9.4, 0.83, 3.13], "O65": [4.99, 4.58, -0.04], "O69": [2.36, 6.65, 10.2], "Si73": [3.97, 3.75, 0.89], "Si75": [10.56, 1.58, 2.34], "Si81": [7.98, 6.69, 1.47], "Si88": [3.53, 6.09, 9.25], "Si93": [6.2, 4.98, 10.59], "Si94": [8.94, 3.97, 0.82], "Si96": [8.44, 9.09, 8.79], "Si98": [2.84, 3.22, 8.14], "Si99": [8.46, 9.23, 0.46], "Si102": [8.2, 11.43, 2.57], "Si106": [6.57, 2.51, 1.31], "Co110": [5.54, 8.27, 10.1]}}, {"charge": "0", "unpaired_electrons": 5, "carriers": "on or beside the defect", "lowest_of_the_charges_tried_at_fermi_levels": "above 0.36 eV and below 1.12 eV", "formation_energy_in_r2scan_ev": 6.42, "bonds_of_the_added_Co": "O at 1.81, O at 1.83, N at 1.86, N at 1.99 Å", "atoms_with_most_spin": [{"atom": "Co110", "spin": 3.15}, {"atom": "N3", "spin": 0.9, "from_the_added_atom_angstrom": 2.0, "bonds": "Si at 1.75, Si at 1.77, Co at 1.99 Å"}, {"atom": "N18", "spin": 0.26, "from_the_added_atom_angstrom": 1.9, "bonds": "Si at 1.70, Si at 1.73, Co at 1.86 Å"}, {"atom": "O46", "spin": 0.25, "from_the_added_atom_angstrom": 1.8, "bonds": "Si at 1.60, Co at 1.81 Å"}], "other_minima": [{"uncorrected_energy_over_this_in_hse06_ev": 0.02, "unpaired_electrons": 3}, {"uncorrected_energy_over_this_in_hse06_ev": 0.05, "unpaired_electrons": 3}, {"uncorrected_energy_over_this_in_hse06_ev": 0.35, "unpaired_electrons": 1}], "unpaired_electrons_tried_in_either_method": [1, 3, 5], "starts": {"HSE06": 5, "r²SCAN": 20}, "largest_force_ev_per_angstrom": 0.035, "relaxed_positions_of_atoms_that_moved_over_0.15_angstrom": {"N3": [5.05, 6.54, 9.82], "N6": [7.57, 3.16, 0.43], "N11": [2.55, 10.51, 1.48], "N18": [6.65, 9.29, 8.74], "O22": [9.17, 10.45, 8.41], "O27": [6.82, 8.86, 0.14], "O43": [8.48, 10.55, 1.23], "O46": [3.83, 9.02, 10.44], "O58": [-0.02, 0.39, 1.92], "O62": [9.32, 0.86, 3.03], "O66": [11.53, 10.16, 7.4], "Si79": [3.94, 10.19, 0.44], "Co110": [5.48, 8.48, 9.93]}}, {"charge": "−1", "unpaired_electrons": 4, "carriers": "on or beside the defect", "lowest_of_the_charges_tried_at_fermi_levels": "above 1.12 eV and below 3.32 eV", "formation_energy_in_r2scan_ev": 7.41, "correction_included_in_hse06_ev": 0.29, "bonds_of_the_added_Co": "O at 1.83, O at 1.85, N at 1.89, N at 1.90 Å", "atoms_with_most_spin": [{"atom": "Co110", "spin": 3.15}, {"atom": "N3", "spin": 0.19, "from_the_added_atom_angstrom": 1.9, "bonds": "Si at 1.67, Si at 1.67, Co at 1.89 Å"}, {"atom": "O46", "spin": 0.18, "from_the_added_atom_angstrom": 1.9, "bonds": "Si at 1.58, Co at 1.85 Å"}, {"atom": "N18", "spin": 0.17, "from_the_added_atom_angstrom": 1.9, "bonds": "Si at 1.69, Si at 1.71, Co at 1.90 Å"}], "other_minima": [{"uncorrected_energy_over_this_in_hse06_ev": 0.51, "unpaired_electrons": 2}], "unpaired_electrons_tried_in_either_method": [0, 2, 4], "starts": {"HSE06": 2, "r²SCAN": 16}, "largest_force_ev_per_angstrom": 0.023, "relaxed_positions_of_atoms_that_moved_over_0.15_angstrom": {"N3": [5.03, 6.53, 9.8], "N11": [2.55, 10.52, 1.48], "N18": [6.63, 9.29, 8.76], "O22": [9.17, 10.42, 8.41], "O27": [6.79, 8.84, 0.18], "O43": [8.47, 10.5, 1.27], "O46": [3.84, 9.04, 10.47], "O58": [-0.02, 0.36, 1.96], "O62": [9.27, 0.89, 3.0], "O66": [11.54, 10.19, 7.39], "O67": [0.21, 5.16, 10.16]}}, {"charge": "−2", "unpaired_electrons": 3, "carriers": "on or beside the defect", "lowest_of_the_charges_tried_at_fermi_levels": "above 3.32 eV", "formation_energy_in_r2scan_ev": 10.4, "correction_included_in_hse06_ev": 1.26, "bonds_of_the_added_Co": "O at 1.94, N at 1.96, O at 1.97, N at 1.99 Å", "atoms_with_most_spin": [{"atom": "Co110", "spin": 2.71}], "unpaired_electrons_tried_in_either_method": [1, 3], "starts": {"HSE06": 1, "r²SCAN": 14}, "largest_force_ev_per_angstrom": 0.023, "relaxed_positions_of_atoms_that_moved_over_0.15_angstrom": {"N3": [4.98, 6.5, 9.88], "N6": [7.72, 2.86, 0.5], "N11": [2.52, 10.56, 1.5], "N18": [6.66, 9.45, 8.8], "O22": [9.28, 10.37, 8.39], "O27": [6.78, 8.82, 0.32], "O43": [8.54, 10.49, 1.29], "O46": [3.63, 9.06, 10.44], "O49": [5.28, 0.16, 7.62], "O56": [3.97, 0.64, 3.39], "O58": [-0.07, 0.34, 2.0], "O62": [9.23, 0.94, 3.02], "O63": [10.65, 7.97, 6.36], "O65": [5.32, 4.3, -0.14], "O66": [11.62, 10.23, 7.35], "O67": [0.12, 5.19, 10.12], "O69": [2.22, 6.71, 10.1], "Si79": [3.89, 10.19, 0.41], "Si105": [10.4, 11.22, 7.64], "Co110": [5.44, 8.41, 9.98]}}], "notes_on_the_results": {"warnings": ["HSE06 often shares a hole between two O in silica, as at five of our six sites of Al there, where spin resonance finds it on one."]}}